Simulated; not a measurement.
{"formula": "Ag2ZnGa", "space_group": "Imm2", "property": "plasma frequency and Fermi velocity", "method": {"name": "r²SCAN", "program": "The DFT code and BoltzTraP2 26.3.1", "known_error": "In our tests on 28 metals, its plasma frequencies missed the measured ones by 13% in the median and were mostly too high, most of all in the magnets Fe and FeSn, at 1.7 and 2.6 times the measured."}, "notes": ["BoltzTraP2 interpolated the bands from 485 irreducible k-points. The sums over the Fermi surface are at 300 K, without spin–orbit coupling. The plasma frequency is Drude's, unscreened. All electrons are taken to have one mean free path λ, which isn't calculated. Correlations that make electrons heavier are left out."], "caution": "The crystal's structure or ground state is in some doubt; see the notes after the results.", "structure": {"cell": {"a": 2.933, "b": 8.765, "c": 5.055}, "sites": [["Ag", "4d", 0, 0.2528, 0], ["Zn", "2a", 0, 0, 0.3295], ["Ga", "2b", 0, 0.5, 0.3344]], "relaxed_in": "r²SCAN", "starting_structure": "a calculated one from the Alexandria database"}, "values": {"plasma_frequency_eV": 8.08, "rms_fermi_velocity_1e5_m_per_s": 12.9, "resistivity_times_mean_free_path_1e-16_ohm_m2": 10.1, "lowest_plasma_frequency_eV": 8.0, "highest_plasma_frequency_eV": 8.18, "resistivity_times_mean_free_path_along_best_axis_1e-16_ohm_m2": 9.82, "resistivity_times_mean_free_path_along_worst_axis_1e-16_ohm_m2": 10.4}, "ground_state": {"method": "r²SCAN", "program": "dft", "energy_above_hull_meV_per_atom": 30, "magnetic_order": "none"}, "notes_on_the_results": {"notes": ["The plasma frequency is 8.18 eV along c, 8.07 along b and 8.00 along a, with a root mean square of 8.08. On their own k-mesh, these sums have 0.24 states per eV and atom at the Fermi level.", "The resistivity times λ is 9.82 × 10⁻¹⁶ Ω m² along c, 10.1 along a and 10.4 along b, with a harmonic mean of 10.1.", "The remaining notes are on the crystal's structure and ground state.", "The crystal's relaxation began in space group C2 with 4 atoms in the primitive cell, and ended within 0.03 Å of the higher symmetry of space group Imm2.", "Learned potentials relaxed some other structures of this formula and put them higher, and DFT didn't calculate them, so one may still be lower."]}, "run_times": {"this_property": ["r²SCAN single point with band energies, 3 runs (4 atoms, 800 k-points): from 18 s (bands at 188 k-points) to 28 s (bands at 485 k-points) on 4 vCPUs (AMD EPYC), summing to 73 s.", "BoltzTraP2, band interpolation and Boltzmann transport, 2 runs (4 atoms): 7 s (3 bands, 188 irreducible k-points) and 8 s (4 bands, 485 irreducible k-points) on 4 vCPUs (AMD EPYC).", "Together these used 5.9 vCPU-minutes."]}}